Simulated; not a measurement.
{"material": "amorphous SiO₂/largely crystalline HfO₂ with an oxide layer of 75% Ta and 25% V", "family": "dipole layers between amorphous silica and largely crystalline hafnia", "design": {"dopant": "Ta", "codopant": "V", "share": 25}, "added_cations_1e14_per_cm2": {"Ta": 5.44, "V": 1.81}, "method": "Learned potentials made this structure. NEP89 quenched the two films, and PET-MAD relaxed them, and then, with every mass set to 25 u, melted the middle of the stack at 5000 K, held it at 3200 K for 4.5 ps, cooled it to 1400 K in 9 ps and then to 100 K, and relaxed it. r²SCAN at 500 eV (PAW, Γ point, dipole correction) then relaxed it for up to 12 steps, towards 0.12 eV/Å. Atoms tagged 0 stayed where the potentials put them, and those tagged 2 moved as one body. The undoped stacks' and crystalline oxides' values were calculated beforehand in the DFT code, with the same PAW files. A threshold shift is the vacuum step of a blank, which is the same stack with a layer of HfO₂, less this stack's.", "check_against_measurements": "This method missed its check: for six elements, differences between mean shifts were 0.32 V off, where 0.25 was allowed and predicting no change gives 0.44. That supports a large change's direction, and not its size. The other quantities are unchecked. No measured shift was compared for V.", "limits": "There is no silicon channel, gate metal or fixed charge, and the layer was put at the interface by hand. The potentials have no explicit long-range electrostatics. PET-MAD's energies favour large dipoles more than r²SCAN's do, so it probably exaggerates differences between layers. The slab's free faces can set its gap. The melt's height is fixed by an assumed volume for each oxide, which the added thickness mostly repeats.", "note": "This is one small glass. Its step scatters from glass to glass by 0.6 to 1.2 V, depending on the layer, so only the mean of many is a prediction. A state's shares are as the DFT code divides it among the atoms, and another division would give other shares.", "zero_of_the_shifts": "The blank only adds HfO₂ to HfO₂, which should shift nothing, yet its vacuum step lies 0.26 ± 0.05 V from that of the stack with no layer, for an unknown cause. So the zero of these shifts is unsure by about that much, and those from the blank were mostly more negative than the measured ones. This layer's mean shift is negative from the blank and positive from the stack with no layer, so the calculation doesn't show which way it moves a threshold.", "threshold_shift_of_all_cells_V": {"mean": -0.199, "standard_error": 0.051, "cells": 126, "mean_from_the_stack_with_no_layer": 0.058}, "r2SCAN": {"vacuum_step_hafnia_less_silica_eV": -1.422, "slab_gap_eV": 2.746, "highest_filled_state_shares": {"O": 0.95, "Si": 0.0, "Hf": 0.05, "Ta": 0.0, "V": 0.0}, "lowest_empty_state_shares": {"O": 0.25, "Si": 0.0, "Hf": 0.04, "Ta": 0.02, "V": 0.69}, "threshold_shift_V": -0.218, "largest_force_left_eV_per_angstrom": 0.119, "dopants": {"Ta": {"effective_coordination_number": 5.28, "oxygen_bond_angstrom": 1.946, "share_of_its_oxygens_on_Si": 0.31, "share_of_its_oxygens_on_Hf": 0.38}, "V": {"effective_coordination_number": 4.06, "oxygen_bond_angstrom": 1.734, "share_of_its_oxygens_on_Si": 0.0, "share_of_its_oxygens_on_Hf": 0.44}}, "Si_O_Si_bridges": 44, "oxygens_on_one_Si": 8, "O_O_bonds": 0}, "HSE06_on_that_structure": {"vacuum_step_hafnia_less_silica_eV": -1.505, "slab_gap_eV": 3.976}, "structure_from_the_learned_potentials": {"cell_angstrom": [10.5, 10.5, 30.0], "elements": "O O Si O Si O Si O O O O Si O Si O O Si O O O O O O Si O O O O Si O O O Si Si Si O O Si O O Si O Si O O Si Si O O Si O Si Si O Si Si O O O O O O O O O O O Si O O Si Si O O Hf Hf O O O Hf Hf O O O O Hf Hf O Hf O Hf Hf O O O O O O O Hf Hf O O O O O O O O O Hf Hf O O O Hf Hf O O Hf O Hf O O O O Hf O Hf Hf O Hf Hf O O O O O Hf O Hf O O O O O Ta Ta O O O O O Ta O O O O O O Ta O O V Ta O O O V O Ta O", "tags": "0000110011101101010100000011000010000101101100111010111101000110010010101112212211121221222121112122111121111221121212222122211122211222121212211111111111111111111111111111", "positions_angstrom": [[2.664, 7.051, 7.568], [5.564, 3.476, 8.039], [6.219, 0.589, 7.069], [2.446, 10.055, 8.979], [4.272, 4.262, 11.854], [8.201, 9.998, 10.186], [6.163, 3.412, 6.539], [1.375, 8.033, 5.535], [2.708, 0.238, 16.061], [6.682, 6.672, 10.143], [9.807, 8.431, 11.772], [8.824, 4.387, 7.357], [4.925, 5.753, 11.887], [2.988, 4.52, 16.114], [7.292, 1.156, 8.181], [0.584, 5.867, 11.415], [5.41, 6.345, 6.045], [4.055, 7.143, 9.885], [6.736, 7.254, 5.736], [0.212, 10.335, 10.238], [0.376, 8.959, 7.787], [8.032, 5.595, 8.037], [9.531, 3.603, 8.597], [0.558, 3.048, 8.619], [3.46, 4.846, 8.618], [6.916, 9.828, 6.335], [4.944, 3.437, 13.051], [5.69, 0.104, 10.189], [0.179, 8.973, 6.188], [4.008, 6.889, 5.351], [3.392, 2.081, 8.64], [5.607, 4.732, 5.722], [1.128, 4.343, 11.434], [7.649, 8.38, 6.527], [3.836, 6.4, 8.495], [9.908, 4.815, 6.216], [5.872, 1.86, 6.072], [9.466, 9.952, 11.227], [5.21, 6.528, 7.644], [1.184, 7.946, 10.02], [7.606, 1.24, 12.526], [7.77, 8.082, 8.137], [5.298, 6.991, 10.922], [9.283, 6.786, 9.867], [9.162, 8.438, 5.889], [3.307, 0.58, 8.017], [7.892, 6.796, 9.085], [2.116, 1.757, 13.727], [5.592, 2.768, 16.753], [0.934, 4.253, 6.111], [2.643, 4.355, 12.012], [4.21, 3.451, 8.903], [7.172, 0.716, 9.803], [6.559, 0.0, 12.648], [1.035, 9.35, 9.22], [5.377, 9.995, 11.672], [0.987, 2.714, 5.489], [4.601, 3.487, 10.474], [1.383, 4.032, 7.64], [1.86, 5.415, 5.478], [4.829, 0.07, 7.765], [1.069, 3.366, 10.132], [7.445, 1.853, 10.973], [2.594, 0.757, 6.562], [7.766, 3.491, 6.557], [4.516, 1.554, 14.97], [0.278, 0.039, 5.682], [2.464, 6.873, 5.948], [5.386, 8.38, 11.714], [0.528, 1.597, 7.871], [10.47, 7.248, 10.829], [1.073, 1.298, 6.341], [0.102, 5.791, 18.721], [4.709, 8.525, 18.979], [8.808, 8.943, 16.87], [2.522, 8.679, 24.228], [1.052, 8.682, 22.834], [10.265, 3.483, 21.036], [9.022, 8.69, 22.627], [2.524, 1.677, 24.227], [8.975, 8.502, 20.523], [9.967, 10.436, 20.856], [7.941, 3.824, 20.101], [1.376, 10.43, 24.649], [7.234, 1.417, 19.661], [2.523, 5.175, 24.225], [10.44, 3.428, 23.112], [4.358, 4.548, 15.296], [7.777, 5.181, 24.212], [3.821, 6.928, 24.598], [5.186, 6.93, 23.122], [3.52, 1.693, 20.451], [3.82, 10.428, 24.603], [7.038, 5.535, 17.783], [7.931, 6.656, 20.13], [2.845, 3.066, 16.828], [9.023, 1.68, 22.63], [8.093, 3.096, 17.551], [1.055, 5.178, 22.829], [5.184, 10.429, 23.125], [3.814, 4.899, 20.566], [7.128, 9.061, 20.206], [2.644, 6.486, 19.884], [10.289, 6.989, 21.061], [3.768, 8.683, 22.642], [8.583, 6.916, 16.105], [4.894, 1.784, 18.854], [4.848, 10.389, 20.8], [1.846, 8.613, 19.134], [6.298, 8.681, 22.829], [5.187, 3.429, 23.122], [9.34, 1.726, 17.113], [2.615, 0.999, 18.546], [6.3, 1.678, 22.835], [5.211, 5.077, 19.136], [10.442, 6.93, 23.111], [3.465, 8.698, 20.509], [9.073, 6.933, 24.58], [6.63, 10.428, 24.647], [7.775, 8.681, 24.214], [9.026, 5.182, 22.627], [6.468, 3.326, 18.71], [1.376, 3.43, 24.649], [9.072, 10.432, 24.59], [3.772, 1.676, 22.641], [2.275, 10.481, 20.779], [0.902, 10.437, 19.195], [9.752, 8.799, 18.697], [7.778, 1.678, 24.218], [10.438, 10.432, 23.115], [3.82, 3.425, 24.598], [9.417, 5.235, 20.395], [8.958, 1.978, 20.526], [6.3, 5.181, 22.828], [6.631, 3.433, 24.643], [1.379, 6.927, 24.643], [2.572, 3.423, 20.227], [9.071, 3.431, 24.583], [6.144, 6.987, 19.268], [3.772, 5.176, 22.642], [6.095, 10.303, 19.069], [1.054, 1.681, 22.833], [6.632, 6.932, 24.642], [10.193, 1.685, 18.942], [1.716, 4.511, 15.048], [0.365, 10.497, 17.097], [0.922, 3.037, 14.209], [3.342, 0.177, 14.082], [0.196, 3.628, 12.592], [10.183, 2.317, 15.341], [7.103, 4.554, 15.144], [5.796, 6.962, 15.794], [10.079, 9.1, 15.237], [5.743, 3.181, 14.778], [2.685, 5.688, 17.209], [1.462, 7.992, 16.674], [4.55, 9.282, 14.634], [1.847, 9.496, 14.149], [7.376, 9.319, 15.26], [6.883, 8.414, 17.731], [5.812, 8.891, 15.971], [5.024, 3.271, 21.036], [4.956, 6.965, 21.006], [7.196, 5.964, 16.164], [1.597, 6.791, 18.334], [3.971, 0.055, 12.273], [9.117, 0.518, 12.432], [7.237, 2.216, 13.773], [1.126, 9.422, 15.799], [8.092, 0.255, 17.325], [3.893, 1.479, 17.073], [5.212, 10.395, 17.126]]}, "structure_after_r2SCAN": {"cell_angstrom": [10.5, 10.5, 30.0], "elements": "O O Si O Si O Si O O O O Si O Si O O Si O O O O O O Si O O O O Si O O O Si Si Si O O Si O O Si O Si O O Si Si O O Si O Si Si O Si Si O O O O O O O O O O O Si O O Si Si O O Hf Hf O O O Hf Hf O O O O Hf Hf O Hf O Hf Hf O O O O O O O Hf Hf O O O O O O O O O Hf Hf O O O Hf Hf O O Hf O Hf O O O O Hf O Hf Hf O Hf Hf O O O O O Hf O Hf O O O O O Ta Ta O O O O O Ta O O O O O O Ta O O V Ta O O O V O Ta O", "tags": "0000110011101101010100000011000010000101101100111010111101000110010010101112212211121221222121112122111121111221121212222122211122211222121212211111111111111111111111111111", "positions_angstrom": [[2.664, 7.051, 7.568], [5.564, 3.476, 8.039], [6.219, 0.589, 7.069], [2.446, 10.055, 8.979], [4.341, 4.173, 11.864], [8.326, 9.942, 10.14], [6.163, 3.412, 6.539], [1.375, 8.033, 5.535], [3.025, -0.049, 16.001], [6.707, 6.588, 10.119], [9.885, 8.351, 11.765], [8.824, 4.387, 7.357], [4.965, 5.673, 11.887], [3.237, 4.238, 16.16], [7.292, 1.156, 8.181], [0.631, 5.781, 11.402], [5.41, 6.345, 6.045], [4.082, 7.108, 9.9], [6.736, 7.254, 5.736], [0.31, 10.276, 10.262], [0.376, 8.959, 7.787], [8.032, 5.595, 8.037], [9.531, 3.603, 8.597], [0.558, 3.048, 8.619], [3.46, 4.846, 8.618], [6.916, 9.828, 6.335], [5.06, 3.332, 13.022], [5.818, -0.038, 10.128], [0.179, 8.973, 6.188], [4.008, 6.889, 5.351], [3.392, 2.081, 8.64], [5.607, 4.732, 5.722], [1.184, 4.258, 11.46], [7.649, 8.38, 6.527], [3.836, 6.4, 8.495], [9.908, 4.815, 6.216], [5.872, 1.86, 6.072], [9.563, 9.867, 11.213], [5.21, 6.528, 7.644], [1.223, 7.866, 9.974], [7.736, 1.128, 12.467], [7.77, 8.082, 8.137], [5.339, 6.901, 10.916], [9.313, 6.757, 9.857], [9.162, 8.438, 5.889], [3.307, 0.58, 8.017], [7.918, 6.789, 9.082], [2.286, 1.473, 13.671], [5.931, 2.5, 16.651], [0.934, 4.253, 6.111], [2.708, 4.251, 12.032], [4.21, 3.451, 8.903], [7.268, 0.639, 9.768], [6.708, -0.123, 12.578], [1.073, 9.292, 9.211], [5.521, 9.872, 11.611], [0.987, 2.714, 5.489], [4.639, 3.443, 10.458], [1.383, 4.032, 7.64], [1.86, 5.415, 5.478], [4.829, 0.07, 7.765], [1.096, 3.322, 10.128], [7.535, 1.767, 10.94], [2.594, 0.757, 6.562], [7.766, 3.491, 6.557], [4.724, 1.387, 14.899], [0.278, 0.039, 5.682], [2.464, 6.873, 5.948], [5.508, 8.268, 11.716], [0.528, 1.597, 7.871], [10.526, 7.167, 10.812], [1.073, 1.298, 6.341], [0.494, 5.215, 18.631], [5.196, 8.183, 18.837], [9.265, 8.487, 16.747], [3.075, 8.273, 24.076], [1.604, 8.276, 22.682], [10.751, 3.063, 20.908], [9.575, 8.284, 22.475], [3.077, 1.271, 24.075], [9.504, 8.048, 20.346], [10.462, 9.99, 20.636], [8.404, 3.406, 20.004], [1.929, 10.024, 24.496], [7.666, 1.017, 19.654], [3.076, 4.769, 24.073], [10.992, 3.022, 22.96], [4.608, 4.369, 15.348], [8.329, 4.774, 24.06], [4.374, 6.522, 24.445], [5.739, 6.523, 22.97], [4.083, 1.324, 20.361], [4.373, 10.022, 24.451], [7.459, 5.29, 17.615], [8.379, 6.221, 20.102], [3.24, 2.788, 16.902], [9.576, 1.273, 22.478], [8.414, 2.624, 17.488], [1.608, 4.772, 22.677], [5.737, 10.023, 22.972], [4.25, 4.58, 20.412], [7.659, 8.591, 19.935], [3.012, 6.155, 19.802], [10.828, 6.571, 20.895], [4.321, 8.277, 22.49], [8.996, 6.583, 15.836], [5.394, 1.393, 18.716], [5.393, 9.996, 20.682], [2.288, 8.336, 19.06], [6.851, 8.274, 22.676], [5.74, 3.022, 22.969], [9.678, 1.284, 17.072], [3.108, 0.701, 18.479], [6.853, 1.271, 22.683], [5.658, 4.715, 19.0], [10.994, 6.523, 22.958], [3.976, 8.334, 20.37], [9.626, 6.526, 24.428], [7.183, 10.021, 24.494], [8.328, 8.274, 24.061], [9.579, 4.775, 22.475], [6.85, 2.952, 18.715], [1.929, 3.023, 24.496], [9.624, 10.026, 24.438], [4.325, 1.27, 22.489], [2.808, 10.156, 20.714], [1.48, 10.195, 19.113], [10.268, 7.859, 18.457], [8.331, 1.272, 24.066], [10.991, 10.026, 22.963], [4.373, 3.019, 24.445], [9.867, 4.799, 20.292], [9.417, 1.579, 20.408], [6.853, 4.774, 22.675], [7.184, 3.027, 24.491], [1.931, 6.52, 24.491], [3.084, 3.031, 20.187], [9.624, 3.025, 24.431], [6.66, 6.651, 19.126], [4.325, 4.769, 22.489], [6.637, 9.92, 18.857], [1.607, 1.274, 22.68], [7.185, 6.525, 24.489], [10.649, 1.364, 18.816], [1.968, 4.119, 15.103], [0.689, 10.018, 17.11], [1.104, 2.759, 14.158], [3.606, -0.045, 14.006], [0.306, 3.498, 12.622], [10.434, 1.941, 15.3], [7.384, 4.33, 15.012], [6.19, 6.738, 15.489], [10.494, 8.794, 15.125], [5.941, 3.026, 14.719], [2.909, 5.415, 17.222], [1.884, 7.648, 16.572], [4.974, 9.175, 14.465], [2.26, 9.128, 14.07], [7.852, 9.13, 15.14], [7.282, 8.008, 17.489], [6.253, 8.656, 15.748], [5.574, 2.917, 20.853], [5.426, 6.587, 20.848], [7.543, 5.737, 15.989], [1.796, 6.507, 18.343], [4.113, -0.05, 12.169], [9.244, 0.439, 12.408], [7.39, 2.074, 13.72], [1.544, 9.066, 15.725], [8.509, -0.264, 17.495], [4.317, 1.207, 16.968], [5.641, 10.088, 16.964]]}, "run_times": ["melt and quench of 2 cells with the learned potential PET-MAD, 64 runs (172 atoms): 2,149 to 5,078 s each on 4 vCPUs (AMD EPYC, Intel Xeon).", "r²SCAN relaxation, 128 runs (172 atoms): 144 to 738 s each on 16 vCPUs (AMD EPYC, Intel Xeon).", "HSE06 single point, 4 runs (172 atoms): 580 to 1,245 s each on 16 vCPUs (AMD EPYC, Intel Xeon)."]}